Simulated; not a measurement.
{"formula": "ScTe5", "space_group": "Cm", "property": "Bader charges", "method": {"name": "r²SCAN+rVV10, with Bader's analysis of the density", "program": "our DFT code", "known_error": "In our tests on over 100 crystals, our DFT code's and VASP's mean charges of an element differed by 0.01 e in the median, and by about 0.3 e at most, in perchlorates, where our DFT code's match a calculation with all the electrons."}, "notes": ["Sites are numbered by element in the order of the structure's list, and are given only where an element's atoms differ by 0.05 e or more.", "A Bader charge is not an oxidation state: in a salt it's usually smaller, and in an alloy it also counts how the atoms share the space.", "Our own script averages the atoms' charges, and gives any maximum of the density on a bond between two like atoms of a non-metal or metalloid to those atoms.", "Electrons between the atoms, as in an electride, count as an atom's unless the density has a maximum there.", "The values leave out spin–orbit coupling."], "structure": {"cell": {"a": 11.163, "b": 3.827, "c": 8.645, "beta": 100.34}, "sites": [["Sc", "2a", 0, 0, 0], ["Te", "2a", 0.1186, 0, 0.7077], ["Te", "2a", 0.3823, 0, 0.7503], ["Te", "2a", 0.4609, 0, 0.26], ["Te", "2a", 0.7055, 0, 0.3718], ["Te", "2a", 0.7103, 0, 0.0461]], "relaxed_in": "r²SCAN+rVV10", "starting_structure": "a calculated one from the Alexandria database"}, "values": {"mean_charges_e": {"Sc": 1.62, "Te": -0.32}, "charges_of_unlike_sites_e": {"Te1": -0.26, "Te2": -0.49, "Te3": -0.45, "Te4": 0.07, "Te5": -0.49}, "mean_basin_volumes_Å3": {"Sc": 12.0, "Te": 33.9}}, "ground_state": {"method": "r²SCAN+rVV10", "program": "our DFT code", "energy_above_hull_meV_per_atom": 100, "magnetic_order": "none"}, "notes_on_the_results": {"notes": ["The remaining notes are on the crystal's structure and ground state.", "Another structure of this formula, one from Alexandria in space group Cmcm, lies 40 meV per atom below the crystal."]}, "run_times": {"this_property": ["Our DFT code, r²SCAN+rVV10 single point with Bader charges (6 atoms, 588 k-points): 23 s on 16 vCPUs (AMD EPYC)."]}}